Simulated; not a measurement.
{"formula": "C9H6FNO2", "space_group": "P2_1/c", "property": "band gap", "method": {"name": "HSE06, without phonons or spin–orbit coupling, but for the values that name the coupling", "program": "dft", "known_error": ""}, "notes": ["HSE06's band edges were sought on its k-mesh, at points where the ground state's bands lie at or near their edges, and where its own levels pointed to a narrower gap. So a place that symmetry doesn't fix is usually taken from those bands, and is only rough.", "Coordinates of k are in the reciprocal axes of the conventional cell."], "values": {"band_gap_eV": 3.98, "gap_type": "indirect", "valence_top_at": "zone-boundary point k = (0.5, 0.5, 0)", "conduction_bottom_at": "near k = (0.06, 0.01, −0.47)", "least_direct_gap_eV": 4.08, "least_direct_gap_at": "zone-boundary point k = (0.5, 0, 0)", "band_gap_with_spin_orbit_eV": 3.98}, "structure": {"cell": {"a": 4.297, "b": 10.705, "c": 15.802, "beta": 98.39}, "sites": [["C", "4e", 0.0051, 0.0291, 0.2079], ["C", "4e", 0.0743, 0.6223, 0.4355], ["C", "4e", 0.1389, 0.5335, 0.3759], ["C", "4e", 0.15, 0.2131, 0.0891], ["C", "4e", 0.2351, 0.1195, 0.2331], ["C", "4e", 0.3015, 0.2099, 0.173], ["C", "4e", 0.3867, 0.7521, 0.2046], ["C", "4e", 0.4366, 0.1483, 0.3115], ["C", "4e", 0.4654, 0.0826, 0.3912], ["H", "4e", 0.0656, 0.0398, 0.7485], ["H", "4e", 0.2053, 0.2168, 0.5442], ["H", "4e", 0.204, 0.6195, 0.4994], ["H", "4e", 0.2079, 0.6995, 0.662], ["H", "4e", 0.3363, 0.5831, -0.0086], ["H", "4e", 0.3713, 0.64, 0.8161], ["O", "4e", 0.3204, 0.5168, 0.9003], ["O", "4e", 0.3426, 0.6337, 0.0455], ["N", "4e", 0.4675, 0.7117, 0.7863], ["F", "4e", 0.3597, 0.0539, 0.9024]], "relaxed_in": "r²SCAN+rVV10", "starting_structure": "a measured one from the Crystallography Open Database"}, "ground_state": {"method": "r²SCAN+rVV10", "program": "dft", "energy_above_hull_meV_per_atom": 229, "band_gap_eV": 3.24, "magnetic_order": "none"}, "notes_on_the_results": {"notes": ["Spin–orbit coupling doesn't change the gap in r²SCAN on this structure, and so is taken not to change HSE06's.", "The remaining notes are on the crystal's structure and ground state.", "Its volume ends 8% smaller than in the measured structure from which it began. The calculation leaves out thermal and zero-point expansion."]}, "run_times": {"this_property": ["HSE06 single point with band energies (76 atoms, 10 k-points, bands at 7 k-points): 41 s on 32 vCPUs (Intel Xeon).", "r²SCAN single point, 2 runs (76 atoms): 14 s (20 k-points) and 26 s (56 k-points) on 16 vCPUs (Intel Xeon).", "r²SCAN single point with band energies, 3 runs (76 atoms, 20 k-points): from 24 s (bands at 55 k-points) to 30 s (bands at 27 k-points) on 16 vCPUs (Intel Xeon), summing to 79 s.", "r²SCAN+SOC single point with band energies (76 atoms, 20 k-points, with a search for the band edges over many further k-points): 40 s on 16 vCPUs (Intel Xeon).", "Together these used 64 vCPU-minutes.", "Of these, the runs added for a study of the band edges with spin–orbit coupling (methods run: r²SCAN, r²SCAN+SOC) used 42 vCPU-minutes.", "A calculation may also rest on runs that weren't added for it."]}}